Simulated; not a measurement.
{"material": "amorphous Hf₂Sc₂O₇ on monolayer WSe₂", "family": "amorphous insulators on monolayer channels", "design": {"channel": "WSe2", "host": "Hf", "guest": "Sc", "share": 0.5, "nitrogen": 0}, "what": "one periodic stack of amorphous Hf₂Sc₂O₇ and monolayer WSe₂, with two interfaces", "formula": "Hf22Sc22W12H8O81Se24", "method": "A stack is periodic, with one perfect trigonal prismatic sheet of 12 formula units between the two faces of a film of the insulator. The film was melted and quenched alone by the learned potential PET-MAD, with every mass set to 25 u, and four hydrogens on each face, which extra anions balance (two H₂O in an oxide). Restraints kept it within 21 Å, the anions apart, and each hydrogen on an anion near its face. That potential, with D3's dispersion, laid the sheet on the film and set the stack's height. Then r²SCAN+rVV10 relaxed its atoms for up to about eight steps at Γ, and r²SCAN at one other k-point lined up the sheet and the film's middle by the potentials at their atoms. The insulator's edges are medians over 6 cells of the glass alone, which PET-MAD quenched and r²SCAN relaxed. They are from PBE0 with 1/ε∞ of exact exchange, in one snapshot of PET-MAD's zero-point and 300 K vibrations. The sheet is cut from the 2H crystal, as r²SCAN+rVV10 relaxes that. Its edges are the free sheet's in HSE06, each moved as spin–orbit coupling moves r²SCAN's. The code is our DFT code, but for the crystal, the spin–orbit shifts and the glass's ε∞, which are VASP's.", "check_against_measurements": {"summary": "This method failed its check, against 20 barriers for holes by photoemission on MoS₂ and WS₂ of one or more layers. A change of insulator was 1.31 eV off (root mean square), where 0.5 was allowed and predicting no change gives 1.28. The values were 1.0 eV off, and the worst, one each of TiO₂ and ZnO, 2.5 eV. Three changes of channel on silica were 0.95 eV off, against 0.57. Six conduction edges by internal photoemission were from 0.4 eV too low to 1.4 eV too high. These figures are from before hydrogen was tethered to the anions in the melt. The channel's gap, which the barrier for electrons subtracts, is unchecked, as are the density, the permittivity and the bonds.", "properties": {}}, "caveats": ["The barriers rest on the dipoles of the film's faces, which the potential and the assumed amount of hydrogen set, and the standard errors leave that out. The potential feels no long-range field, and nothing keeps a film unpolarised. So a stack's barriers are for the film's middle, between faces whose own can differ by 2 eV. An insulator that is grown on a sheet may meet it quite differently, and its screening of the sheet's gap isn't included.", "A stack has a gap if r²SCAN gives it over 0.3 eV at its one k-point. The others are averaged in, and the mean is unsound if they are the majority.", "By our own rule, a cell is partly crystallised if its cations' strongest Bragg peak is over half a perfect crystal's. Glassy ones have 0.15 to 0.4 of it, and some lie between.", "The hybrid's gaps of these glasses can miss those of real films by about 2 eV either way. Silica's is 9.9 eV against a measured 8.9 (Afanas'ev and Stesmans, 2000).", "The quick quench leaves defects in some films, such as molecules of water, or silicon with under four anions."], "this_stack": {"electron_barrier_ev": 1.698, "hole_barrier_ev": 2.617, "r2scan_gap_at_one_k_point_ev": 2.271}, "mean_of_all_stacks": {"electron_barrier_ev": 2.032, "hole_barrier_ev": 2.284, "percent_with_a_gap": 100.0}, "partly_crystallised": false, "strongest_bragg_peak_of_the_cations": 0.405, "closest_pair_across_without_hydrogen": {"atoms": "Se–O", "angstrom": 2.96}, "hydrogens_on_no_anion": 0, "oxygens_with_two_or_more_hydrogens": 0, "quench_ps": 14.1, "structure_from_learned_potential": {"lattice_angstrom": [[11.424, 0.0, 0.0], [-5.712, 9.894, 0.0], [0.0, 0.0, 22.361]], "sites_fractional": [["W", 0.1629, 0.6424, 0.058], ["Se", 0.8316, 0.309, 0.9854], ["Se", 0.8302, 0.3079, 0.1332], ["W", 0.3293, 0.974, 0.0591], ["Se", 0.9956, 0.6417, 0.9844], ["Se", 0.9976, 0.6417, 0.1337], ["W", 0.1626, 0.1412, 0.0598], ["Se", 0.8299, 0.8081, 0.9852], ["Se", 0.8302, 0.8088, 0.1343], ["W", 0.3315, 0.4746, 0.0585], ["Se", 0.9968, 0.1404, 0.9846], ["Se", 0.9961, 0.1409, 0.1344], ["W", 0.496, 0.8077, 0.0586], ["Se", 0.1632, 0.4742, 0.9843], ["Se", 0.1637, 0.4742, 0.1306], ["W", 0.4967, 0.309, 0.0596], ["Se", 0.1628, 0.9745, 0.9853], ["Se", 0.1639, 0.9747, 0.1341], ["W", 0.6633, 0.6426, 0.0601], ["Se", 0.3298, 0.3069, 0.9848], ["Se", 0.3299, 0.3084, 0.1339], ["W", 0.8305, 0.975, 0.0595], ["Se", 0.4976, 0.6417, 0.9845], ["Se", 0.4955, 0.6421, 0.1335], ["W", 0.6643, 0.1413, 0.0586], ["Se", 0.3299, 0.8085, 0.9839], ["Se", 0.329, 0.8074, 0.1326], ["W", 0.8307, 0.4761, 0.0597], ["Se", 0.4963, 0.1414, 0.9853], ["Se", 0.4977, 0.1414, 0.1325], ["W", 0.9963, 0.808, 0.0596], ["Se", 0.6634, 0.4768, 0.9863], ["Se", 0.6635, 0.4753, 0.1341], ["W", 0.9962, 0.3059, 0.0589], ["Se", 0.664, 0.9745, 0.9844], ["Se", 0.6619, 0.9736, 0.1327], ["O", 0.9777, 0.4567, 0.5771], ["O", 0.5155, 0.3233, 0.5914], ["Hf", 0.5048, 0.6831, 0.4708], ["O", 0.756, 0.5848, 0.3196], ["O", 0.1567, 0.7375, 0.847], ["O", 0.8386, 0.0998, 0.5531], ["O", 0.017, 0.3614, 0.8252], ["O", 0.3368, 0.1094, 0.6858], ["O", 0.177, 0.7564, 0.5055], ["O", 0.8096, 0.8505, 0.7392], ["Sc", 0.595, 0.0097, 0.4578], ["Sc", 0.764, 0.1927, 0.6888], ["Hf", 0.6878, 0.9179, 0.5835], ["O", 0.4667, 0.075, 0.4659], ["Sc", 0.1385, 0.4202, 0.5948], ["O", 0.1352, 0.6776, 0.7261], ["Sc", 0.3389, 0.3283, 0.3084], ["Hf", 0.9181, 0.7567, 0.355], ["Sc", 0.3093, 0.6822, 0.701], ["Sc", 0.2803, 0.2433, 0.6419], ["O", 0.137, 0.2081, 0.291], ["Hf", 0.4346, 0.4549, 0.7656], ["Hf", 0.5162, 0.9977, 0.2899], ["O", 0.3448, 0.8668, 0.654], ["O", 0.9033, 0.0924, 0.3614], ["O", 0.5202, 0.526, 0.5132], ["O", 0.4137, 0.536, 0.2887], ["O", 0.6256, 0.4206, 0.7575], ["Hf", 0.0898, 0.334, 0.751], ["O", 0.7248, 0.1164, 0.2641], ["Sc", 0.6279, 0.3768, 0.6667], ["Hf", 0.5632, 0.2536, 0.8081], ["Hf", 0.7488, 0.9051, 0.3838], ["Hf", 0.3479, 0.8008, 0.5618], ["O", 0.919, 0.9053, 0.4166], ["O", 0.5815, 0.1779, 0.3443], ["O", 0.3155, 0.4083, 0.584], ["O", 0.4996, 0.7141, 0.3756], ["Sc", 0.3097, 0.3531, 0.4925], ["Sc", 0.204, 0.9319, 0.6436], ["O", 0.4936, 0.4133, 0.3666], ["Sc", 0.2261, 0.9438, 0.3188], ["O", 0.8035, 0.5897, 0.5399], ["O", 0.0509, 0.9456, 0.318], ["Sc", 0.8686, 0.2884, 0.5141], ["Hf", 0.0204, 0.0999, 0.5546], ["O", 0.0882, 0.9317, 0.7173], ["Hf", 0.1261, 0.4236, 0.4259], ["O", 0.8127, 0.3907, 0.6756], ["Hf", 0.085, 0.0982, 0.3778], ["Hf", 0.3607, 0.6799, 0.3078], ["O", 0.1819, 0.0759, 0.5876], ["O", 0.4063, 0.063, 0.7935], ["O", 0.0773, 0.4346, 0.6825], ["O", 0.0799, 0.3025, 0.512], ["O", 0.0635, 0.7224, 0.3242], ["O", 0.2005, 0.6002, 0.3758], ["O", 0.1595, 0.1979, 0.7353], ["O", 0.4826, 0.8224, 0.2546], ["O", 0.3093, 0.5291, 0.4685], ["Hf", 0.5903, 0.609, 0.3387], ["Hf", 0.9602, 0.0178, 0.7055], ["O", 0.2963, 0.145, 0.3556], ["O", 0.9015, 0.9518, 0.6236], ["Hf", 0.0524, 0.7638, 0.783], ["O", 0.4926, 0.3152, 0.2623], ["Sc", 0.4709, 0.0078, 0.7189], ["O", 0.5816, 0.6375, 0.784], ["Sc", 0.2553, 0.0979, 0.7709], ["O", 0.4556, 0.8346, 0.7523], ["O", 0.3173, 0.9735, 0.5613], ["Hf", 0.1719, 0.9582, 0.5021], ["Hf", 0.9961, 0.5611, 0.661], ["Sc", 0.0237, 0.5276, 0.3177], ["O", 0.8292, 0.3831, 0.3051], ["O", 0.1973, 0.924, 0.4166], ["O", 0.4838, 0.6697, 0.6736], ["O", 0.6527, 0.1701, 0.7589], ["O", 0.6369, 0.9936, 0.3654], ["O", 0.0409, 0.7264, 0.6061], ["O", 0.4121, 0.8079, 0.4686], ["O", 0.9272, 0.6821, 0.4366], ["O", 0.0062, 0.3535, 0.3538], ["O", 0.6792, 0.5771, 0.6519], ["O", 0.6802, 0.8859, 0.4738], ["Sc", 0.6615, 0.3847, 0.3243], ["Sc", 0.2501, 0.7766, 0.4199], ["O", 0.3721, 0.0257, 0.2578], ["O", 0.2397, 0.6268, 0.6102], ["O", 0.4361, 0.4079, 0.6817], ["O", 0.6693, 0.6775, 0.4234], ["Sc", 0.6082, 0.8069, 0.7322], ["O", 0.9078, 0.6634, 0.7025], ["O", 0.2085, 0.3076, 0.3997], ["Hf", 0.5131, 0.1477, 0.5644], ["O", 0.5839, 0.1571, 0.6481], ["O", 0.3935, 0.2855, 0.8119], ["O", 0.1785, 0.5775, 0.2593], ["O", 0.136, 0.1122, 0.4756], ["O", 0.8769, 0.6655, 0.8205], ["O", 0.674, 0.9686, 0.668], ["Sc", 0.9832, 0.6032, 0.5153], ["O", 0.3554, 0.8603, 0.3435], ["O", 0.6541, 0.3712, 0.4217], ["O", 0.1208, 0.9515, 0.8289], ["Sc", 0.7548, 0.6382, 0.7567], ["O", 0.5557, 0.9833, 0.555], ["O", 0.68, 0.3223, 0.8782], ["O", 0.7777, 0.1851, 0.4399], ["O", 0.9832, 0.8809, 0.5329], ["Hf", 0.8058, 0.2087, 0.3507], ["O", 0.6937, 0.2835, 0.533], ["Sc", 0.6317, 0.4227, 0.5044], ["O", 0.9092, 0.1595, 0.7286], ["O", 0.7099, 0.7502, 0.5702], ["O", 0.086, 0.2223, 0.6266], ["Sc", 0.8595, 0.7319, 0.6167], ["O", 0.7527, 0.7985, 0.3163], ["O", 0.4875, 0.7292, 0.5611], ["O", 0.2822, 0.4915, 0.7624], ["O", 0.4207, 0.2643, 0.4873], ["Hf", 0.5158, 0.5676, 0.607], ["Hf", 0.4649, 0.208, 0.4093], ["Sc", 0.8204, 0.7494, 0.4853], ["O", 0.9842, 0.4597, 0.4623], ["H", 0.7598, 0.1747, 0.2296], ["H", 0.1748, 0.5422, 0.2194], ["H", 0.0896, 0.147, 0.2588], ["H", 0.4587, 0.2214, 0.2501], ["H", 0.9264, 0.3141, 0.8409], ["H", 0.7463, 0.4172, 0.8805], ["H", 0.1861, 0.6724, 0.8453], ["H", 0.1471, 0.946, 0.8694]]}, "structure_after_r2scan": {"lattice_angstrom": [[11.424, 0.0, 0.0], [-5.712, 9.894, 0.0], [0.0, 0.0, 22.361]], "sites_fractional": [["W", 0.1755, 0.642, 0.0532], ["Se", 0.8441, 0.308, 0.9795], ["Se", 0.8426, 0.3065, 0.1286], ["W", 0.3434, 0.9736, 0.054], ["Se", 0.0075, 0.6401, 0.9789], ["Se", 0.0095, 0.6405, 0.1291], ["W", 0.1757, 0.1411, 0.0542], ["Se", 0.8424, 0.8068, 0.9794], ["Se", 0.8433, 0.8083, 0.1296], ["W", 0.3445, 0.4746, 0.0537], ["Se", 0.0093, 0.14, 0.9789], ["Se", 0.0089, 0.14, 0.1291], ["W", 0.5078, 0.8065, 0.0537], ["Se", 0.1763, 0.4739, 0.9791], ["Se", 0.1764, 0.4738, 0.1264], ["W", 0.5094, 0.3076, 0.0545], ["Se", 0.1759, 0.9735, 0.9804], ["Se", 0.1764, 0.9738, 0.1288], ["W", 0.6761, 0.6424, 0.0551], ["Se", 0.3431, 0.3071, 0.9793], ["Se", 0.3421, 0.3076, 0.129], ["W", 0.8431, 0.9737, 0.054], ["Se", 0.5103, 0.6411, 0.9791], ["Se", 0.5086, 0.6416, 0.1294], ["W", 0.6765, 0.1407, 0.0533], ["Se", 0.3424, 0.8076, 0.9783], ["Se", 0.3418, 0.8069, 0.1286], ["W", 0.8427, 0.4743, 0.0544], ["Se", 0.5092, 0.1412, 0.9791], ["Se", 0.5107, 0.1404, 0.1282], ["W", 0.0082, 0.8062, 0.0544], ["Se", 0.6757, 0.4766, 0.9808], ["Se", 0.6762, 0.4746, 0.1294], ["W", 0.0087, 0.3056, 0.0537], ["Se", 0.6759, 0.9732, 0.979], ["Se", 0.6749, 0.9728, 0.128], ["O", 0.97, 0.4585, 0.5783], ["O", 0.4654, 0.288, 0.5982], ["Hf", 0.4981, 0.6781, 0.4742], ["O", 0.7632, 0.5818, 0.3232], ["O", 0.1475, 0.734, 0.8463], ["O", 0.8283, 0.1017, 0.5588], ["O", 0.0119, 0.3637, 0.828], ["O", 0.3358, 0.1077, 0.6914], ["O", 0.173, 0.7486, 0.5062], ["O", 0.8032, 0.851, 0.7426], ["Sc", 0.5894, 0.9996, 0.4593], ["Sc", 0.7694, 0.2096, 0.6882], ["Hf", 0.679, 0.922, 0.5923], ["O", 0.4836, 0.0891, 0.4659], ["Sc", 0.1263, 0.4147, 0.5994], ["O", 0.1267, 0.6761, 0.7259], ["Sc", 0.3486, 0.3218, 0.2973], ["Hf", 0.9225, 0.757, 0.3592], ["Sc", 0.3082, 0.6902, 0.7044], ["Sc", 0.2827, 0.2416, 0.6428], ["O", 0.1425, 0.213, 0.2946], ["Hf", 0.423, 0.4544, 0.7689], ["Hf", 0.5166, 0.9919, 0.2895], ["O", 0.344, 0.8699, 0.6535], ["O", 0.9066, 0.0952, 0.359], ["O", 0.5097, 0.524, 0.5207], ["O", 0.4199, 0.532, 0.2906], ["O", 0.6125, 0.4199, 0.7563], ["Hf", 0.0791, 0.3307, 0.7537], ["O", 0.727, 0.1125, 0.2653], ["Sc", 0.6087, 0.3678, 0.6659], ["Hf", 0.5619, 0.2606, 0.81], ["Hf", 0.7535, 0.9128, 0.3816], ["Hf", 0.3398, 0.7992, 0.5634], ["O", 0.9178, 0.9085, 0.4181], ["O", 0.5831, 0.1777, 0.3408], ["O", 0.305, 0.4096, 0.5879], ["O", 0.5059, 0.7086, 0.3789], ["Sc", 0.308, 0.3521, 0.4981], ["Sc", 0.2004, 0.9328, 0.6465], ["O", 0.4955, 0.3968, 0.3583], ["Sc", 0.2293, 0.9438, 0.3205], ["O", 0.7994, 0.601, 0.5396], ["O", 0.0526, 0.9417, 0.3213], ["Sc", 0.8568, 0.2905, 0.5162], ["Hf", 0.0114, 0.0977, 0.5598], ["O", 0.0858, 0.9331, 0.7199], ["Hf", 0.1206, 0.4197, 0.4312], ["O", 0.8009, 0.4017, 0.6746], ["Hf", 0.0906, 0.1012, 0.3805], ["Hf", 0.3661, 0.6744, 0.3106], ["O", 0.1671, 0.0642, 0.5941], ["O", 0.4088, 0.0688, 0.7969], ["O", 0.0411, 0.414, 0.6843], ["O", 0.0684, 0.2996, 0.5168], ["O", 0.0714, 0.7197, 0.3347], ["O", 0.2045, 0.5941, 0.3774], ["O", 0.1512, 0.1965, 0.7436], ["O", 0.4871, 0.8165, 0.2571], ["O", 0.3046, 0.5259, 0.4723], ["Hf", 0.5938, 0.6001, 0.3444], ["Hf", 0.9574, 0.0194, 0.7102], ["O", 0.2969, 0.1456, 0.3535], ["O", 0.8869, 0.954, 0.6293], ["Hf", 0.0421, 0.7612, 0.7828], ["O", 0.498, 0.3055, 0.2527], ["Sc", 0.4742, 0.0181, 0.7181], ["O", 0.5712, 0.6368, 0.7851], ["Sc", 0.2522, 0.0976, 0.7764], ["O", 0.4489, 0.8419, 0.7559], ["O", 0.3116, 0.975, 0.5589], ["Hf", 0.1528, 0.943, 0.5052], ["Hf", 0.9883, 0.5635, 0.6608], ["Sc", 0.0289, 0.5243, 0.3187], ["O", 0.8358, 0.3804, 0.3015], ["O", 0.2072, 0.9329, 0.4205], ["O", 0.4877, 0.6873, 0.6759], ["O", 0.6503, 0.1856, 0.7558], ["O", 0.6349, 0.9929, 0.3662], ["O", 0.0384, 0.7336, 0.6045], ["O", 0.409, 0.8071, 0.4683], ["O", 0.9401, 0.7042, 0.444], ["O", 0.0039, 0.3525, 0.358], ["O", 0.6686, 0.5705, 0.6498], ["O", 0.6824, 0.8739, 0.4702], ["Sc", 0.6664, 0.3808, 0.3159], ["Sc", 0.2417, 0.7714, 0.4194], ["O", 0.3725, 0.0201, 0.2577], ["O", 0.2289, 0.6234, 0.6152], ["O", 0.4265, 0.4134, 0.6847], ["O", 0.6541, 0.6338, 0.4321], ["Sc", 0.6039, 0.8148, 0.7393], ["O", 0.9026, 0.6716, 0.7011], ["O", 0.2006, 0.3016, 0.4088], ["Hf", 0.5106, 0.1534, 0.56], ["O", 0.5882, 0.1644, 0.6438], ["O", 0.3888, 0.2883, 0.8159], ["O", 0.1851, 0.5778, 0.26], ["O", 0.1357, 0.1085, 0.4815], ["O", 0.8653, 0.6543, 0.8185], ["O", 0.6609, 0.9767, 0.6742], ["Sc", 0.9761, 0.6038, 0.5171], ["O", 0.3584, 0.8587, 0.3452], ["O", 0.665, 0.3729, 0.4148], ["O", 0.1118, 0.9464, 0.8312], ["Sc", 0.7436, 0.6348, 0.755], ["O", 0.5514, 0.983, 0.5547], ["O", 0.6997, 0.3395, 0.8733], ["O", 0.7744, 0.18, 0.4422], ["O", 0.9652, 0.8878, 0.538], ["Hf", 0.8046, 0.209, 0.3523], ["O", 0.6894, 0.308, 0.5338], ["Sc", 0.6383, 0.4459, 0.4909], ["O", 0.8996, 0.1554, 0.7323], ["O", 0.6992, 0.7543, 0.574], ["O", 0.0821, 0.2192, 0.6318], ["Sc", 0.8504, 0.7335, 0.6165], ["O", 0.7538, 0.7895, 0.3221], ["O", 0.4773, 0.7293, 0.5629], ["O", 0.2721, 0.4949, 0.7582], ["O", 0.4365, 0.2844, 0.4813], ["Hf", 0.5048, 0.5716, 0.6114], ["Hf", 0.4707, 0.2115, 0.4061], ["Sc", 0.8102, 0.7627, 0.4884], ["O", 0.9765, 0.4596, 0.4634], ["H", 0.7619, 0.1755, 0.2324], ["H", 0.183, 0.5491, 0.219], ["H", 0.0738, 0.1715, 0.2644], ["H", 0.4617, 0.2091, 0.2436], ["H", 0.9246, 0.3261, 0.8466], ["H", 0.7666, 0.4345, 0.8688], ["H", 0.167, 0.6613, 0.8471], ["H", 0.1372, 0.9371, 0.8715]]}, "definitions": "The barrier for holes is the channel's valence edge less the insulator's, and that for electrons is the insulator's conduction edge less the channel's. By our own rule, the glass's valence edge passes over one filled level for every 20 anions, which in oxides usually puts it 0.2 to 0.7 eV under the highest, and with nitrogen can put it further. Its conduction edge passes over up to as many empty levels that are spread over fewer than ten atoms.", "run_times": ["r²SCAN and HSE06 on the channel in our DFT code, 2 runs (3 to 12 atoms): 24 to 45 s each on 16 vCPUs (AMD EPYC, Intel Xeon).", "melt, quench and vibrations of the glass with PET-MAD, 6 runs (99 atoms): 1,914 to 2,050 s each on 4 vCPUs (AMD EPYC).", "r²SCAN relaxation of the glass in our DFT code, 6 runs (99 atoms): 105 to 473 s each on 16 vCPUs (AMD EPYC, Intel Xeon).", "levels of the glass in our DFT code, once with HSE06 and twice with dielectric-dependent PBE0, 6 runs (99 atoms): 345 to 867 s each on 16 vCPUs (AMD EPYC, Intel Xeon).", "melt and quench of the film with PET-MAD, 16 runs (133 atoms): 2,034 to 2,488 s each on 4 vCPUs (AMD EPYC).", "relaxation of the sheet on the film with PET-MAD and D3, 16 runs (169 atoms): 428 to 717 s each on 4 vCPUs (AMD EPYC).", "r²SCAN+rVV10 relaxation of the stack in our DFT code, 16 runs (169 atoms): 106 to 193 s each on 16 vCPUs (AMD EPYC)."]}